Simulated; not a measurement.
{"formula": "Na3PtO4", "space_group": "P2/c", "property": "relaxed structure and formation energy", "method": {"name": "r²SCAN", "program": "our DFT code", "known_error": "On oxides and halides in our tests, it missed measured formation enthalpies by 0.07 eV per atom and volumes by 1% on average. Its competing phases and elements may have used any of our builds. Put on one zero, their energies agreed within 0.13 meV per atom in nine of ten, but about one magnetic run in fifty ended in another state."}, "notes": ["A learned potential took the relaxation's first steps, and DFT finished it. No distortion of lower symmetry was looked for, except any that an order of spins or orbitals brings, so the crystal may be unstable against one.", "The values with spin–orbit coupling rest on a further run, with no atom moved and the spins started along c. All the others leave it out. In our tests on six compounds, our DFT code and VASP differed by 0.01 eV per atom on average in the coupling's effect on the formation energy.", "The hull is built from a list of measured and predicted phases of these elements, in the same method. Most of those were relaxed by a learned potential and then loosely by DFT, which in a few left the potential's cell as it was.", "In our tests the cohesive energies of 22 transition metals missed by 0.4 eV per atom on average, and a compound carries its elements' errors in proportion.", "A label such as Na1 counts that element's sites, in the structure's order.", "The formation energy is relative to bcc Na, fcc Pt and O₂ molecules.", "Our list of phases has no other structure of this formula, so none was compared.", "Its gap is called direct or indirect in the zone of the magnetic cell, which is twice as large as the crystal's primitive cell and folds its bands.", "Its band edges weren't searched for again with spin–orbit coupling, so its gap with that may be too wide. Its two gaps alone don't show whether spin–orbit coupling has inverted the bands.", "r²SCAN can choose the wrong magnetic order, or give one to a crystal that really has none."], "caution": "Some of these results are doubtful; see the notes after them.", "values": {"formation_energy_eV_per_atom": -1.292, "energy_above_hull_meV_per_atom": 8, "cohesive_energy_eV_per_atom": 3.83, "band_gap_eV": 0.15, "gap_is_direct": true, "least_direct_gap_eV": 0.15, "density_g_per_cm3": 5.86, "volume_Å3_per_atom": 11.62, "magnetic_order": "antiferromagnetic", "kind_of_order_is_decided_in_this_method": true, "net_moment_μB_per_formula_unit": 0.0, "formation_energy_with_spin_orbit_eV_per_atom": -1.312, "band_gap_with_spin_orbit_eV": 0.19, "dimensions_of_bonding": 3, "is_polar": false, "nearest_neighbours_Å": {"Pt–O": 1.95, "Na–O": 2.25}, "neighbours": {"Na1": "6 O (2 at 2.28, 2 at 2.52 and 2 at 2.56 Å) [NaO₆ octahedron, uneven bonds, angles 74 to 100°]", "Na2": "6 O (2 at 2.25, 2 at 2.30 and 2 at 2.50 Å) [NaO₆ octahedron, uneven bonds, angles 77 to 105°]", "Na3": "6 O (2 at 2.29, 2 at 2.30 and 2 at 2.33 Å) [NaO₆ octahedron, angles 76 to 104°]", "Pt": "6 O (2 at 1.95 and 4 at 2.05 Å) [PtO₆ octahedron, angles 80 to 97°]", "O1": "1 Pt at 1.95 Å and 5 Na at 2.25 to 2.56 Å", "O2": "2 Pt at 2.05 Å (100° apart) and 4 Na at 2.29 to 2.52 Å"}, "shortest_distances_of_other_pairs_Å": {"Na–Na": 3.1, "Pt–Pt": 3.14, "Na–Pt": 3.16}, "lowest_mixture_of_other_formulas": [{"formula": "Na2PtO3", "space_group": "Fddd", "share_of_atoms": 0.75, "formation_energy_eV_per_atom": -1.335, "structure_is_from": "the Materials Project"}, {"formula": "Na2O2", "space_group": "P-62m", "share_of_atoms": 0.25, "formation_energy_eV_per_atom": -1.196, "structure_is_from": "the Materials Project"}], "energy_above_that_mixture_meV_per_atom": 8}, "structure": {"cell": {"a": 5.626, "b": 6.41, "c": 5.473, "beta": 109.66}, "sites": [["Na", "2e", 0, 0.1163, 0.25], ["Na", "2e", 0, 0.6176, 0.25], ["Na", "2f", 0.5, 0.8859, 0.25], ["Pt", "2f", 0.5, 0.3796, 0.25], ["O", "4g", 0.2768, 0.1695, 0.0329], ["O", "4g", 0.3008, 0.3926, 0.5022]], "relaxed_in": "r²SCAN", "before_relaxation": {"source": "a calculated one from the Alexandria database", "space_group": "P2/c", "cell": {"a": 5.731, "b": 6.553, "c": 5.545, "beta": 109.65}, "sites": [["Na", "2e", 0, 0.1182, 0.25], ["Na", "2e", 0, 0.6204, 0.25], ["Na", "2f", 0.5, 0.8839, 0.25], ["Pt", "2f", 0.5, 0.3788, 0.25], ["O", "4g", 0.276, 0.1675, 0.0348], ["O", "4g", 0.3016, 0.3962, 0.4988]]}}, "notes_on_the_results": {"notes": ["Through its 6 O, Na1 shares edges with 10 Na and 2 Pt, and corners with 2 Na (Na–O–Na 160°) and 4 Pt. Through its 6 O, Na2 shares edges with 8 Na and 4 Pt, and corners with 4 Na (Na–O–Na 163 to 165°) and 2 Pt. Through its 6 O, Na3 shares edges with 8 Na and 4 Pt, and corners with 6 Na (Na–O–Na 160 to 165°). Through its 6 O, Pt shares edges with 10 Na and 2 Pt, and corners with 6 Na.", "The relaxed crystal is itself among the listed phases, one from Alexandria.", "In r²SCAN, a gap as narrow as this crystal's is often half the real one, or less."]}, "run_times": {"relaxation_and_ground_state": ["The learned potential PET-MAD, first guess at the structure, which DFT may not use (16 atoms): 15 s on 4 vCPUs (AMD EPYC).", "Our DFT code, r²SCAN single point, 2 runs (16 atoms): 9 s (48 k-points, spin-polarised) and 12 s (120 k-points, light settings) on 4 vCPUs.", "Our DFT code, r²SCAN single point, 20 runs (spin-polarised): from 5 s (16 atoms, 126 k-points, light settings) to 54 s (32 atoms, 240 k-points) on 16 vCPUs, summing to 4.7 min.", "Our DFT code, r²SCAN relaxation, 2 runs (spin-polarised): 15 s (16 atoms, 192 k-points, 6 steps) and 54 s (32 atoms, 240 k-points, 5 steps) on 16 vCPUs.", "Our DFT code, r²SCAN single point with band energies, 3 runs (32 atoms, spin-polarised): from 19 s (36 k-points, bands at 13 k-points) to 2.4 min (240 k-points, bands at 131 k-points) on 16 vCPUs, summing to 3.2 min.", "Our DFT code, r²SCAN+SOC single point with band energies (32 atoms, 36 k-points, bands at 13 k-points): 62 s on 16 vCPUs (Intel Xeon).", "Together these used 2.7 vCPU-hours."]}}